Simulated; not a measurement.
{"formula": "Hf2Pd2GaBi", "space_group": "I-42d", "property": "large polarons", "method": {"name": "r²SCAN, by Fröhlich's model and Feynman's solution of it, from the band masses, the Born charges and the vibrations at Γ", "program": "dft", "known_error": "In our tests on six simple semiconductors and halides, the electrons' coupling lay within 20% of the value that follows from measurements in five (listed by Devreese, arXiv:cond-mat/0004497) and was half of it in CuCl (whose measured phonon we took from memory), and holes, edges of d or f bands and compounds of Pb, Bi or Po weren't tested."}, "notes": ["Spin–orbit coupling is left out. Where an edge is made of the levels of Hf or Bi, other than s levels, it can change that carrier's mass severalfold, and the other values change with the mass.", "Masses are in electron masses, at the polar phonons' energy from each band edge, and α is the Fröhlich coupling. The model leaves out short-range forces, which can trap a carrier whatever its α.", "Here k is in the reciprocal vectors of the cell that is given.", "The remaining notes are on the crystal's structure and ground state.", "Without spin–orbit coupling, the gap in r²SCAN of a compound of Pb, Bi or Po can be far wider than the real one, as it is in PbTe and Bi₂Te₃."], "caution": "Some of these results are doubtful; see the notes after them.", "values": {"electron_frohlich_coupling": 0.17, "electron_polaron_binding_meV": 3.8, "electron_polaron_mass_m_e": 0.55, "hole_frohlich_coupling": 0.195, "hole_polaron_binding_meV": 4.4, "hole_polaron_mass_m_e": 0.71, "mean_longitudinal_polar_phonon_meV": 23}, "structure": {"cell": {"a": 6.305, "c": 12.529}, "sites": [["Hf", "8c", 0, 0, 0.2428], ["Pd", "8d", 0.2382, 0.25, 0.125], ["Ga", "4a", 0, 0, 0], ["Bi", "4b", 0, 0, 0.5]], "relaxed_in": "r²SCAN", "starting_structure": "a calculated one from the Open Quantum Materials Database"}, "ground_state": {"method": "r²SCAN", "program": "dft", "energy_above_hull_meV_per_atom": 11, "magnetic_order": "none"}, "notes_on_the_results": {"notes": ["ε∞ is 19.74 and ε₀ is 24.0, and 1/ε∞ − 1/ε₀, as a mean over directions, is 0.00895. The longitudinal polar modes that screen most lie between 18 and 25 meV.", "Electrons, at Γ: the conductivity mass is 0.53, and α uses ⟨√m⟩² = 0.58. Summed over the polar modes, α is 0.17, and with a mean phonon of 23 meV the length √(ħ/2mω) is 17.0 Å. The polaron is bound by 3.8 meV, and its mass is 0.55. With the band's anisotropy, the coupling adds to the polaron's mass, to first order, as α = 0.19 would in a round band. By direction and band, the masses run from about 0.39 to 1.7 or more, so one mass stands for them only roughly. Another valley at a point near k = (0.1, 0, 1), 0.10 eV further from the gap, is left out.", "Holes, at Γ: the conductivity mass is 0.69, and α uses ⟨√m⟩² = 0.78, over 3 bands. Summed over the polar modes, α is 0.19, and with a mean phonon of 23 meV the length √(ħ/2mω) is 14.7 Å. The polaron is bound by 4.4 meV, and its mass is 0.71. By direction and band, the masses run from about 0.20 to 3.3 or more, so one mass stands for them only roughly.", "Each band within 0.12 eV of an edge is calculated out to 0.4 Å⁻¹ from it, and interpolated smoothly between the calculated directions. The conductivity mass is from the carriers' mean squared speed in those bands, by Boltzmann's weights. Their kT is set to two fifths of the phonons' energy, so that a parabolic band's current would be carried at that energy.", "For the coupling and the range of masses, a band is taken as a parabola in each direction, which understates α and the polaron's mass where it flattens further out. Where it doesn't reach the phonons' energy, the parabola is fitted where it comes nearest to that, and is rough. In the coupling, a split-off band counts by its Boltzmann factor at 300 K, or is left out if it's over 0.04 eV away and flat in some direction. A polaron's mass is the conductivity mass times the factor that Feynman's whole solution gives for the ellipsoid that best fits its band.", "With so narrow a calculated gap, ε∞ and a light band's mass can be far off, and the polarons' values with them."]}, "run_times": {"this_property": ["r²SCAN DFPT Γ-point phonons, permittivity and Born charges with their ground state (12 atoms, 147 k-points, further k-points of its own for the field's response): 94 s on 16 vCPUs (AMD EPYC).", "r²SCAN single point with band energies, 4 runs (12 atoms, 5×5×5 k-mesh): from 19 s (bands at 10 k-points) to 41 s (bands at 49 k-points) on 4 vCPUs (Intel Xeon), summing to 1.8 min.", "Together these used 32 vCPU-minutes."]}}